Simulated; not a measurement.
{"series": "X• + H₂ → X–H + H (X is the site's own atom), at the dangling bond that H168 leaves in a stack of Si₃N₄ on the polar faces of Al₀.₂₅Ga₀.₇₅N, and in stacks of the same bonding, by the channel's share of Al", "what_changes": "the channel's share of Al", "about": "These values are gathered from the members' own records, and the series may have further members that aren't given here. A pair of members is compared in the methods that have both. The methods disagree on it if two put it in opposite orders, each by more than any stated margin, and it's otherwise too close to tell if one is within that margin. Signs are counted likewise. A percentage is null where the mean size is within the margin. Agreement between methods doesn't show that they're right.", "quantities": [{"quantity": "the barrier from the start, in eV", "methods_and_checks": ["Plane-wave PAW DFT, with waves that fade out about a cutoff of 510 eV and end at 561, the one k-point (¼, ¼, ¼) and 0.01 eV of Gaussian smearing. A learned potential proposed each route, and r²SCAN and HSE06 each relaxed its ends and its elastic band, unless a member's note says otherwise. The other hybrids are single points on HSE06's path, and the other functionals on r²SCAN's. Each member has its own lowest route, so the partner atoms can differ, as well as what the series changes. A route has a start and an end. Each is this route's own local minimum, with the reactants or the products side by side, and their lowest form can lie well under it. A site alone was relaxed once from the clean stack's structure, with no search for lower forms. Against 10 measured activation energies of H₂'s reaction with dangling bonds and of the H's loss, with zero-point terms, HSE06 was 0.35 eV off on average (16% of their size). That missed our marks, but beat predicting no change between like cases. The others' mean misses were: HISS 0.36 eV (17%), r²SCAN 0.39 eV (18%). At the Si and Ge of a channel, its barriers counted from H₂ in the gas were on average 0.33 eV too low (21%), and its energies to free an H atom 0.48 eV too high (18%). Some of the measured barriers count from H₂ dissolved in the oxide, which could move that first error by 0.1 eV (6%) either way. Those are all in Si, SiGe, SiC or SiO₂, and no other material's, passivant's or step's energy was checked."], "members": [{"member": "0%: a dangling bond on Si, backed by three N, with GaN", "note": "In r²SCAN another route's end, with the products placed otherwise, lies 0.19 eV under this one's, so the barrier from there is that much higher.", "HSE06": 0.57, "HISS": 0.57, "LC-ωPBE": 0.59, "r²SCAN": 0.56, "r²SCAN+rVV10": 0.56, "RPBE": 0.63}, {"member": "25%: a dangling bond on Si, backed by three N, with Al₀.₂₅Ga₀.₇₅N", "note": "In r²SCAN another route's end, with the products placed otherwise, lies 0.18 eV under this one's, so the barrier from there is that much higher.", "HSE06": 0.57, "HISS": 0.58, "LC-ωPBE": 0.6, "r²SCAN": 0.57, "r²SCAN+rVV10": 0.57, "RPBE": 0.64}], "agreement": {"margin": 0.05, "all methods": {"on_each_member's_sign": {"agree": 2, "disagree": 0}, "on_each_pair's_order": {"agree": 0, "disagree": 0, "too_close_to_tell": 1}}, "HISS against HSE06": {"on_each_member's_sign": {"agree": 2, "disagree": 0}, "on_each_pair's_order": {"agree": 0, "disagree": 0, "too_close_to_tell": 1}, "mean_difference": 0.005, "mean_absolute_difference_as_percent_of_the_mean_size": 0.9, "mean_absolute_difference_in_changes_between_members_as_percent_of_their_mean_size": null}, "LC-ωPBE against HSE06": {"on_each_member's_sign": {"agree": 2, "disagree": 0}, "on_each_pair's_order": {"agree": 0, "disagree": 0, "too_close_to_tell": 1}, "mean_difference": 0.025, "mean_absolute_difference_as_percent_of_the_mean_size": 4.4, "mean_absolute_difference_in_changes_between_members_as_percent_of_their_mean_size": null}, "r²SCAN against HSE06": {"on_each_member's_sign": {"agree": 2, "disagree": 0}, "on_each_pair's_order": {"agree": 0, "disagree": 0, "too_close_to_tell": 1}, "mean_difference": -0.005, "mean_absolute_difference_as_percent_of_the_mean_size": 0.9, "mean_absolute_difference_in_changes_between_members_as_percent_of_their_mean_size": null}, "r²SCAN+rVV10 against HSE06": {"on_each_member's_sign": {"agree": 2, "disagree": 0}, "on_each_pair's_order": {"agree": 0, "disagree": 0, "too_close_to_tell": 1}, "mean_difference": -0.005, "mean_absolute_difference_as_percent_of_the_mean_size": 0.9, "mean_absolute_difference_in_changes_between_members_as_percent_of_their_mean_size": null}, "RPBE against HSE06": {"on_each_member's_sign": {"agree": 2, "disagree": 0}, "on_each_pair's_order": {"agree": 0, "disagree": 0, "too_close_to_tell": 1}, "mean_difference": 0.065, "mean_absolute_difference_as_percent_of_the_mean_size": 11.4, "mean_absolute_difference_in_changes_between_members_as_percent_of_their_mean_size": null}}}, {"quantity": "the reverse barrier, in eV", "methods_and_checks": ["Plane-wave PAW DFT, with waves that fade out about a cutoff of 510 eV and end at 561, the one k-point (¼, ¼, ¼) and 0.01 eV of Gaussian smearing. A learned potential proposed each route, and r²SCAN and HSE06 each relaxed its ends and its elastic band, unless a member's note says otherwise. The other hybrids are single points on HSE06's path, and the other functionals on r²SCAN's. Each member has its own lowest route, so the partner atoms can differ, as well as what the series changes. A route has a start and an end. Each is this route's own local minimum, with the reactants or the products side by side, and their lowest form can lie well under it. A site alone was relaxed once from the clean stack's structure, with no search for lower forms. Against 10 measured activation energies of H₂'s reaction with dangling bonds and of the H's loss, with zero-point terms, HSE06 was 0.35 eV off on average (16% of their size). That missed our marks, but beat predicting no change between like cases. The others' mean misses were: HISS 0.36 eV (17%), r²SCAN 0.39 eV (18%). At the Si and Ge of a channel, its barriers counted from H₂ in the gas were on average 0.33 eV too low (21%), and its energies to free an H atom 0.48 eV too high (18%). Some of the measured barriers count from H₂ dissolved in the oxide, which could move that first error by 0.1 eV (6%) either way. Those are all in Si, SiGe, SiC or SiO₂, and no other material's, passivant's or step's energy was checked."], "members": [{"member": "0%: a dangling bond on Si, backed by three N, with GaN", "note": "In r²SCAN another route's end, with the products placed otherwise, lies 0.19 eV under this one's, so the barrier from there is that much higher.", "HSE06": 0.12, "HISS": 0.17, "LC-ωPBE": 0.22, "r²SCAN": 0.13, "r²SCAN+rVV10": 0.14, "RPBE": 0.06}, {"member": "25%: a dangling bond on Si, backed by three N, with Al₀.₂₅Ga₀.₇₅N", "note": "In r²SCAN another route's end, with the products placed otherwise, lies 0.18 eV under this one's, so the barrier from there is that much higher.", "HSE06": 0.12, "HISS": 0.17, "LC-ωPBE": 0.21, "r²SCAN": 0.13, "r²SCAN+rVV10": 0.14, "RPBE": 0.08}], "agreement": {"margin": 0.05, "all methods": {"on_each_member's_sign": {"agree": 2, "disagree": 0}, "on_each_pair's_order": {"agree": 0, "disagree": 0, "too_close_to_tell": 1}}, "HISS against HSE06": {"on_each_member's_sign": {"agree": 2, "disagree": 0}, "on_each_pair's_order": {"agree": 0, "disagree": 0, "too_close_to_tell": 1}, "mean_difference": 0.05, "mean_absolute_difference_as_percent_of_the_mean_size": 41.7, "mean_absolute_difference_in_changes_between_members_as_percent_of_their_mean_size": null}, "LC-ωPBE against HSE06": {"on_each_member's_sign": {"agree": 2, "disagree": 0}, "on_each_pair's_order": {"agree": 0, "disagree": 0, "too_close_to_tell": 1}, "mean_difference": 0.095, "mean_absolute_difference_as_percent_of_the_mean_size": 79.2, "mean_absolute_difference_in_changes_between_members_as_percent_of_their_mean_size": null}, "r²SCAN against HSE06": {"on_each_member's_sign": {"agree": 2, "disagree": 0}, "on_each_pair's_order": {"agree": 0, "disagree": 0, "too_close_to_tell": 1}, "mean_difference": 0.01, "mean_absolute_difference_as_percent_of_the_mean_size": 8.3, "mean_absolute_difference_in_changes_between_members_as_percent_of_their_mean_size": null}, "r²SCAN+rVV10 against HSE06": {"on_each_member's_sign": {"agree": 2, "disagree": 0}, "on_each_pair's_order": {"agree": 0, "disagree": 0, "too_close_to_tell": 1}, "mean_difference": 0.02, "mean_absolute_difference_as_percent_of_the_mean_size": 16.7, "mean_absolute_difference_in_changes_between_members_as_percent_of_their_mean_size": null}, "RPBE against HSE06": {"on_each_member's_sign": {"agree": 2, "disagree": 0}, "on_each_pair's_order": {"agree": 0, "disagree": 0, "too_close_to_tell": 1}, "mean_difference": -0.05, "mean_absolute_difference_as_percent_of_the_mean_size": 41.7, "mean_absolute_difference_in_changes_between_members_as_percent_of_their_mean_size": null}}}, {"quantity": "the reaction energy, in eV", "methods_and_checks": ["Plane-wave PAW DFT, with waves that fade out about a cutoff of 510 eV and end at 561, the one k-point (¼, ¼, ¼) and 0.01 eV of Gaussian smearing. A learned potential proposed each route, and r²SCAN and HSE06 each relaxed its ends and its elastic band, unless a member's note says otherwise. The other hybrids are single points on HSE06's path, and the other functionals on r²SCAN's. Each member has its own lowest route, so the partner atoms can differ, as well as what the series changes. A route has a start and an end. Each is this route's own local minimum, with the reactants or the products side by side, and their lowest form can lie well under it. A site alone was relaxed once from the clean stack's structure, with no search for lower forms. Against 10 measured activation energies of H₂'s reaction with dangling bonds and of the H's loss, with zero-point terms, HSE06 was 0.35 eV off on average (16% of their size). That missed our marks, but beat predicting no change between like cases. The others' mean misses were: HISS 0.36 eV (17%), r²SCAN 0.39 eV (18%). At the Si and Ge of a channel, its barriers counted from H₂ in the gas were on average 0.33 eV too low (21%), and its energies to free an H atom 0.48 eV too high (18%). Some of the measured barriers count from H₂ dissolved in the oxide, which could move that first error by 0.1 eV (6%) either way. Those are all in Si, SiGe, SiC or SiO₂, and no other material's, passivant's or step's energy was checked."], "members": [{"member": "0%: a dangling bond on Si, backed by three N, with GaN", "note": "In r²SCAN another route's end, with the products placed otherwise, lies 0.19 eV under this one's, so the barrier from there is that much higher.", "HSE06": 0.45, "HISS": 0.4, "LC-ωPBE": 0.38, "r²SCAN": 0.43, "r²SCAN+rVV10": 0.43, "RPBE": 0.57}, {"member": "25%: a dangling bond on Si, backed by three N, with Al₀.₂₅Ga₀.₇₅N", "note": "In r²SCAN another route's end, with the products placed otherwise, lies 0.18 eV under this one's, so the barrier from there is that much higher.", "HSE06": 0.45, "HISS": 0.41, "LC-ωPBE": 0.39, "r²SCAN": 0.44, "r²SCAN+rVV10": 0.43, "RPBE": 0.57}], "agreement": {"margin": 0.05, "all methods": {"on_each_member's_sign": {"agree": 2, "disagree": 0}, "on_each_pair's_order": {"agree": 0, "disagree": 0, "too_close_to_tell": 1}}, "HISS against HSE06": {"on_each_member's_sign": {"agree": 2, "disagree": 0}, "on_each_pair's_order": {"agree": 0, "disagree": 0, "too_close_to_tell": 1}, "mean_difference": -0.045, "mean_absolute_difference_as_percent_of_the_mean_size": 10.0, "mean_absolute_difference_in_changes_between_members_as_percent_of_their_mean_size": null}, "LC-ωPBE against HSE06": {"on_each_member's_sign": {"agree": 2, "disagree": 0}, "on_each_pair's_order": {"agree": 0, "disagree": 0, "too_close_to_tell": 1}, "mean_difference": -0.065, "mean_absolute_difference_as_percent_of_the_mean_size": 14.4, "mean_absolute_difference_in_changes_between_members_as_percent_of_their_mean_size": null}, "r²SCAN against HSE06": {"on_each_member's_sign": {"agree": 2, "disagree": 0}, "on_each_pair's_order": {"agree": 0, "disagree": 0, "too_close_to_tell": 1}, "mean_difference": -0.015, "mean_absolute_difference_as_percent_of_the_mean_size": 3.3, "mean_absolute_difference_in_changes_between_members_as_percent_of_their_mean_size": null}, "r²SCAN+rVV10 against HSE06": {"on_each_member's_sign": {"agree": 2, "disagree": 0}, "on_each_pair's_order": {"agree": 0, "disagree": 0, "too_close_to_tell": 1}, "mean_difference": -0.02, "mean_absolute_difference_as_percent_of_the_mean_size": 4.4, "mean_absolute_difference_in_changes_between_members_as_percent_of_their_mean_size": null}, "RPBE against HSE06": {"on_each_member's_sign": {"agree": 2, "disagree": 0}, "on_each_pair's_order": {"agree": 0, "disagree": 0, "too_close_to_tell": 1}, "mean_difference": 0.12, "mean_absolute_difference_as_percent_of_the_mean_size": 26.7, "mean_absolute_difference_in_changes_between_members_as_percent_of_their_mean_size": null}}}, {"quantity": "the top's height over the separated reactants, with the site neutral, any molecule in the gas and any carrier at the band edge of the material that each member names, in eV", "methods_and_checks": ["Plane-wave PAW DFT, with waves that fade out about a cutoff of 510 eV and end at 561, the one k-point (¼, ¼, ¼) and 0.01 eV of Gaussian smearing. A learned potential proposed each route, and r²SCAN and HSE06 each relaxed its ends and its elastic band, unless a member's note says otherwise. The other hybrids are single points on HSE06's path, and the other functionals on r²SCAN's. Each member has its own lowest route, so the partner atoms can differ, as well as what the series changes. A route has a start and an end. Each is this route's own local minimum, with the reactants or the products side by side, and their lowest form can lie well under it. A site alone was relaxed once from the clean stack's structure, with no search for lower forms. Against 10 measured activation energies of H₂'s reaction with dangling bonds and of the H's loss, with zero-point terms, HSE06 was 0.35 eV off on average (16% of their size). That missed our marks, but beat predicting no change between like cases. The others' mean misses were: HISS 0.36 eV (17%), r²SCAN 0.39 eV (18%). At the Si and Ge of a channel, its barriers counted from H₂ in the gas were on average 0.33 eV too low (21%), and its energies to free an H atom 0.48 eV too high (18%). Some of the measured barriers count from H₂ dissolved in the oxide, which could move that first error by 0.1 eV (6%) either way. Those are all in Si, SiGe, SiC or SiO₂, and no other material's, passivant's or step's energy was checked."], "members": [{"member": "0%: a dangling bond on Si, backed by three N, with GaN", "note": "In r²SCAN another route's end, with the products placed otherwise, lies 0.19 eV under this one's, so the barrier from there is that much higher.", "HSE06": 0.76, "HISS": 0.7, "LC-ωPBE": 0.73, "r²SCAN": 0.68, "r²SCAN+rVV10": 0.56, "RPBE": 1.12}, {"member": "25%: a dangling bond on Si, backed by three N, with Al₀.₂₅Ga₀.₇₅N", "note": "In r²SCAN another route's end, with the products placed otherwise, lies 0.18 eV under this one's, so the barrier from there is that much higher.", "HSE06": 0.77, "HISS": 0.71, "LC-ωPBE": 0.74, "r²SCAN": 0.69, "r²SCAN+rVV10": 0.58, "RPBE": 1.13}], "agreement": {"margin": 0.05, "all methods": {"on_each_member's_sign": {"agree": 2, "disagree": 0}, "on_each_pair's_order": {"agree": 0, "disagree": 0, "too_close_to_tell": 1}}, "HISS against HSE06": {"on_each_member's_sign": {"agree": 2, "disagree": 0}, "on_each_pair's_order": {"agree": 0, "disagree": 0, "too_close_to_tell": 1}, "mean_difference": -0.06, "mean_absolute_difference_as_percent_of_the_mean_size": 7.8, "mean_absolute_difference_in_changes_between_members_as_percent_of_their_mean_size": null}, "LC-ωPBE against HSE06": {"on_each_member's_sign": {"agree": 2, "disagree": 0}, "on_each_pair's_order": {"agree": 0, "disagree": 0, "too_close_to_tell": 1}, "mean_difference": -0.03, "mean_absolute_difference_as_percent_of_the_mean_size": 3.9, "mean_absolute_difference_in_changes_between_members_as_percent_of_their_mean_size": null}, "r²SCAN against HSE06": {"on_each_member's_sign": {"agree": 2, "disagree": 0}, "on_each_pair's_order": {"agree": 0, "disagree": 0, "too_close_to_tell": 1}, "mean_difference": -0.08, "mean_absolute_difference_as_percent_of_the_mean_size": 10.5, "mean_absolute_difference_in_changes_between_members_as_percent_of_their_mean_size": null}, "r²SCAN+rVV10 against HSE06": {"on_each_member's_sign": {"agree": 2, "disagree": 0}, "on_each_pair's_order": {"agree": 0, "disagree": 0, "too_close_to_tell": 1}, "mean_difference": -0.195, "mean_absolute_difference_as_percent_of_the_mean_size": 25.5, "mean_absolute_difference_in_changes_between_members_as_percent_of_their_mean_size": null}, "RPBE against HSE06": {"on_each_member's_sign": {"agree": 2, "disagree": 0}, "on_each_pair's_order": {"agree": 0, "disagree": 0, "too_close_to_tell": 1}, "mean_difference": 0.36, "mean_absolute_difference_as_percent_of_the_mean_size": 47.1, "mean_absolute_difference_in_changes_between_members_as_percent_of_their_mean_size": null}}}, {"quantity": "the reaction energy between the separated reactants and products, in eV", "methods_and_checks": ["Plane-wave PAW DFT, with waves that fade out about a cutoff of 510 eV and end at 561, the one k-point (¼, ¼, ¼) and 0.01 eV of Gaussian smearing. A learned potential proposed each route, and r²SCAN and HSE06 each relaxed its ends and its elastic band, unless a member's note says otherwise. The other hybrids are single points on HSE06's path, and the other functionals on r²SCAN's. Each member has its own lowest route, so the partner atoms can differ, as well as what the series changes. A route has a start and an end. Each is this route's own local minimum, with the reactants or the products side by side, and their lowest form can lie well under it. A site alone was relaxed once from the clean stack's structure, with no search for lower forms. Against 10 measured activation energies of H₂'s reaction with dangling bonds and of the H's loss, with zero-point terms, HSE06 was 0.35 eV off on average (16% of their size). That missed our marks, but beat predicting no change between like cases. The others' mean misses were: HISS 0.36 eV (17%), r²SCAN 0.39 eV (18%). At the Si and Ge of a channel, its barriers counted from H₂ in the gas were on average 0.33 eV too low (21%), and its energies to free an H atom 0.48 eV too high (18%). Some of the measured barriers count from H₂ dissolved in the oxide, which could move that first error by 0.1 eV (6%) either way. Those are all in Si, SiGe, SiC or SiO₂, and no other material's, passivant's or step's energy was checked."], "members": [{"member": "0%: a dangling bond on Si, backed by three N, with GaN", "note": "In r²SCAN another route's end, with the products placed otherwise, lies 0.19 eV under this one's, so the barrier from there is that much higher.", "HSE06": 0.58, "HISS": 0.49, "LC-ωPBE": 0.48, "r²SCAN": 0.7, "r²SCAN+rVV10": 0.67, "RPBE": 0.86}, {"member": "25%: a dangling bond on Si, backed by three N, with Al₀.₂₅Ga₀.₇₅N", "note": "In r²SCAN another route's end, with the products placed otherwise, lies 0.18 eV under this one's, so the barrier from there is that much higher.", "HSE06": 0.59, "HISS": 0.5, "LC-ωPBE": 0.49, "r²SCAN": 0.71, "r²SCAN+rVV10": 0.68, "RPBE": 0.87}], "agreement": {"margin": 0.05, "all methods": {"on_each_member's_sign": {"agree": 2, "disagree": 0}, "on_each_pair's_order": {"agree": 0, "disagree": 0, "too_close_to_tell": 1}}, "HISS against HSE06": {"on_each_member's_sign": {"agree": 2, "disagree": 0}, "on_each_pair's_order": {"agree": 0, "disagree": 0, "too_close_to_tell": 1}, "mean_difference": -0.09, "mean_absolute_difference_as_percent_of_the_mean_size": 15.4, "mean_absolute_difference_in_changes_between_members_as_percent_of_their_mean_size": null}, "LC-ωPBE against HSE06": {"on_each_member's_sign": {"agree": 2, "disagree": 0}, "on_each_pair's_order": {"agree": 0, "disagree": 0, "too_close_to_tell": 1}, "mean_difference": -0.1, "mean_absolute_difference_as_percent_of_the_mean_size": 17.1, "mean_absolute_difference_in_changes_between_members_as_percent_of_their_mean_size": null}, "r²SCAN against HSE06": {"on_each_member's_sign": {"agree": 2, "disagree": 0}, "on_each_pair's_order": {"agree": 0, "disagree": 0, "too_close_to_tell": 1}, "mean_difference": 0.12, "mean_absolute_difference_as_percent_of_the_mean_size": 20.5, "mean_absolute_difference_in_changes_between_members_as_percent_of_their_mean_size": null}, "r²SCAN+rVV10 against HSE06": {"on_each_member's_sign": {"agree": 2, "disagree": 0}, "on_each_pair's_order": {"agree": 0, "disagree": 0, "too_close_to_tell": 1}, "mean_difference": 0.09, "mean_absolute_difference_as_percent_of_the_mean_size": 15.4, "mean_absolute_difference_in_changes_between_members_as_percent_of_their_mean_size": null}, "RPBE against HSE06": {"on_each_member's_sign": {"agree": 2, "disagree": 0}, "on_each_pair's_order": {"agree": 0, "disagree": 0, "too_close_to_tell": 1}, "mean_difference": 0.28, "mean_absolute_difference_as_percent_of_the_mean_size": 47.9, "mean_absolute_difference_in_changes_between_members_as_percent_of_their_mean_size": null}}}]}